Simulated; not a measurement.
{"formula": "TlHg6Se4Br5", "space_group": "I4/m", "property": "Bader charges", "method": {"name": "r²SCAN+rVV10, with Bader's analysis of the density", "program": "our DFT code", "known_error": "In our tests on over 100 crystals, our DFT code's and VASP's mean charges of an element differed by 0.01 e in the median, and by about 0.3 e at most, in perchlorates, where our DFT code's match a calculation with all the electrons."}, "notes": ["Sites are numbered by element in the order of the structure's list, and are given only where an element's atoms differ by 0.05 e or more.", "A Bader charge is not an oxidation state: in a salt it's usually smaller, and in an alloy it also counts how the atoms share the space.", "Our own script averages the atoms' charges, and gives any maximum of the density on a bond between two like atoms of a non-metal or metalloid to those atoms.", "The values leave out spin–orbit coupling.", "The remaining notes are on the crystal's structure and ground state.", "Without spin–orbit coupling, the gap in r²SCAN+rVV10 of a halide of Tl or Pb is typically about 10% too narrow."], "values": {"mean_charges_e": {"Tl": 0.72, "Hg": 0.52, "Se": -0.21, "Br": -0.6}, "charges_of_unlike_sites_e": {"Br1": -0.67, "Br2": -0.62, "Br3": -0.61, "Br4": -0.56}, "mean_basin_volumes_Å3": {"Tl": 33.0, "Hg": 24.1, "Se": 28.1, "Br": 34.3}}, "structure": {"cell": {"a": 14.535, "c": 8.727}, "sites": [["Tl", "4d", 0, 0.5, 0.25], ["Hg", "8h", 0.1385, 0.2386, 0], ["Hg", "16i", 0.0396, 0.8229, 0.2667], ["Se", "16i", 0.1319, 0.2068, 0.2843], ["Br", "2a", 0, 0, 0], ["Br", "2b", 0, 0, 0.5], ["Br", "8h", 0.0662, 0.6873, 0], ["Br", "8h", 0.1653, 0.4342, 0]], "relaxed_in": "r²SCAN+rVV10", "starting_structure": "a calculated one from the Materials Project"}, "ground_state": {"method": "r²SCAN+rVV10", "program": "our DFT code", "energy_above_hull_meV_per_atom": 1, "magnetic_order": "none"}, "run_times": {"this_property": ["Our DFT code, r²SCAN+rVV10 single point with Bader charges (32 atoms, 45 k-points): 39 s on 16 vCPUs (Intel Xeon)."]}}